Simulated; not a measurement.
{"formula": "Na2Er2B2TeO10", "space_group": "P2_1/c", "property": "orbital make-up of the electronic states", "method": {"name": "r²SCAN, with Löwdin's projections of the states", "program": "our DFT code", "known_error": "In our tests on 61 crystals, our DFT code and VASP agreed within 0.05 eV on a centre and 1 point on a share nine times in ten, but another choice of orbitals often changes a share by 10 to 60% of itself, and typically moves a centre by 0.1 eV, or by 0.3 for an early metal's d and 0.7 for a metal's p."}, "notes": ["Our DFT code projects the states on free atoms' orbitals, made orthogonal by Löwdin's method, and our own script averages over energy, so counts and shares are approximate.", "A shell's centre is the mean energy of the middle 80% of its filled states, over all its element's atoms, and its marks are the means around their 10% and 90% points. Its count includes its share of the bonds, so a formally empty shell has one too.", "What a shell has below the lowest energy that is counted, as in the 2s bands of N, O and F, is left out, so its count can be short.", "Energies are from the valence-band top, and states are counted down to −12 eV, or −17 for Te 5s. A shell may have gaps between its marks, so its centre is a mean and needn't be a level. Weight in a distant band can pull a mark far out, and the centre too.", "The shares of the highest filled and the lowest empty state are means over any states that are degenerate with them. Those within 0.3 eV can differ, since a flatter band nearby can outweigh that state.", "The rest of the states lies in shells that aren't named, such as most elements' outer s, or in no orbital, as between the atoms. Most metals' empty p shells aren't projected on, so their neighbours' counts and shares take in part of that weight.", "The d shell of Er is wide enough to take in part of the neighbours' states, so its weight in the filled states can be too high.", "These states are calculated without spin–orbit coupling, which would split Te 5p.", "The remaining notes are on the crystal's structure and ground state.", "Er is calculated as trivalent, with its 4f electrons held in the core, so their moment and levels are left out. Its PAW file is pslibrary's, regenerated with an added f projector that was set by agreement with VASP.", "The gap in r²SCAN is usually too narrow, but the 4f levels that are left out, above all Pr's and Tb's, can really lie inside a wide gap, and make the real one narrower still.", "The ground state's values with spin–orbit coupling are our DFT code's without it, plus the changes that VASP finds in r²SCAN, since our DFT code can't add it with our PAW files that hold 4f electrons in the core."], "values": {"filled_shells": {"Er 5d": {"electrons_per_atom": 1.2, "centre_eV": -2.8, "lower_mark_eV": -5.3, "upper_mark_eV": -0.8}, "B 2p": {"electrons_per_atom": 1.0, "centre_eV": -4.07, "lower_mark_eV": -5.7, "upper_mark_eV": -2.4}, "Te 5s": {"electrons_per_atom": 0.7, "centre_eV": -9.5, "lower_mark_eV": -9.7, "upper_mark_eV": -7.0}, "Te 5p": {"electrons_per_atom": 1.3, "centre_eV": -5.46, "lower_mark_eV": -7.1, "upper_mark_eV": -3.2}, "O 2p": {"electrons_per_atom": 5.0, "centre_eV": -2.3, "lower_mark_eV": -5.4, "upper_mark_eV": -0.5}}, "shares_within_0.3_eV_of_the_valence_band_top_percent": {"O 2p": 95, "Er 5d": 2, "the rest": 2}, "shares_within_0.3_eV_of_the_conduction_band_bottom_percent": {"O 2p": 37, "Te 5s": 27, "Er 5d": 5, "B 2p": 1, "the rest": 30}, "shares_of_the_highest_filled_state_percent": {"O 2p": 96, "Er 5d": 2, "the rest": 2}, "shares_of_the_lowest_empty_state_percent": {"O 2p": 33, "Te 5s": 25, "Er 5d": 4, "B 2p": 1, "the rest": 37}}, "structure": {"cell": {"a": 6.267, "b": 9.862, "c": 6.685, "beta": 103.7}, "sites": [["Na", "4e", 0.414, 0.1106, 0.8308], ["Er", "4e", 0.1263, 0.6667, 0.0225], ["B", "4e", 0.3372, 0.0998, 0.372], ["Te", "2a", 0, 0, 0], ["O", "4e", 0.006, 0.1508, 0.8219], ["O", "4e", 0.1609, 0.6167, 0.3628], ["O", "4e", 0.1975, 0.0609, 0.4905], ["O", "4e", 0.2915, 0.0615, 0.1622], ["O", "4e", 0.4794, 0.6726, 0.0542]], "relaxed_in": "r²SCAN", "starting_structure": "a measured one from the Crystallography Open Database"}, "ground_state": {"method": "r²SCAN", "program": "our DFT code", "energy_above_hull_meV_per_atom": 0, "magnetic_order_without_4f_moments": "none"}, "run_times": {"this_property": ["Our DFT code, r²SCAN single point with density of states (34 atoms, 48 k-points, 486-point k-mesh for the density of states): 73 s on 16 vCPUs (AMD EPYC)."]}}